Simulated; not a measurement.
{"formula": "K3Ac2PuSe6", "space_group": "C2/m", "property": "relaxed structure and formation energy", "method": {"name": "r²SCAN+rVV10", "program": "dft", "known_error": "On compounds of Pa to Cm in our tests, with or without rVV10, it missed over 50 measured formation enthalpies by 0.07 to 0.08 eV per atom and 147 volumes by 2.2% on average."}, "notes": ["A learned potential took the relaxation's first steps, and DFT finished it. No distortion of lower symmetry was looked for, except any that an order of spins or orbitals brings, so the crystal may be unstable against one.", "The values with spin–orbit coupling rest on a further run, with no atom moved and the spins started along c. All the others leave it out. With Pa to Cm we haven't tested the coupling's effect on the formation energy against measurement, and it can differ much between functionals and between programs.", "The hull is built from a list of measured and predicted phases of these elements, in the same method. Most of those were relaxed by a learned potential and then loosely by DFT, which in a few left the potential's cell as it was.", "In our tests the cohesive energies of Th to Cm missed by up to 1 eV per atom.", "The density takes Pu's mass number as 244.", "A label such as K1 counts that element's sites, in the structure's order.", "The formation energy is relative to bcc K, fcc Ac, distorted δ-Pu (not its usual form, antiferromagnetic in r²SCAN+rVV10, unlike the real metal) and trigonal Se.", "Our list of phases has no other structure of this formula, so none was compared.", "A partly filled 5f shell has several states in r²SCAN, and a calculation can end in one that is up to 0.1 eV per atom above the lowest, with another gap and another ranking of the magnetic orders.", "The moments on plutonium are the spins alone, without the orbital moment, which opposes the spin and is usually as large or larger. The real moments on plutonium, and their order, may be quite different, or they may vanish. With five 5f electrons plutonium's real moment is about 1 μB at most, and with six it is zero, so a larger spin here doesn't mean a larger real moment.", "Actinium and plutonium have no stable isotopes, so this crystal is radioactive.", "With spin–orbit coupling a gap in r²SCAN+rVV10 is usually too narrow, so it needn't be nearer the real one than the gap without.", "r²SCAN+rVV10 can choose the wrong magnetic order, or give one to a crystal that really has none."], "caution": "Some of these results are doubtful; see the notes after them.", "structure": {"cell": {"a": 7.754, "b": 13.387, "c": 7.984, "beta": 108.89}, "sites": [["K", "2a", 0, 0, 0], ["K", "4g", 0, 0.3322, 0], ["Ac", "4h", 0, 0.1665, 0.5], ["Pu", "2d", 0, 0.5, 0.5], ["Se", "4i", 0.2526, 0, 0.7179], ["Se", "8j", 0.2329, 0.3402, 0.7184]], "relaxed_in": "r²SCAN+rVV10", "before_relaxation": {"source": "a calculated one from the Alexandria database", "space_group": "C2/m", "cell": {"a": 7.797, "b": 13.503, "c": 8.114, "beta": 108.72}, "sites": [["K", "2a", 0, 0, 0], ["K", "4g", 0, 0.3327, 0], ["Ac", "4h", 0, 0.1666, 0.5], ["Pu", "2d", 0, 0.5, 0.5], ["Se", "4i", 0.252, 0, 0.7129], ["Se", "8j", 0.231, 0.3403, 0.7138]]}}, "values": {"formation_energy_eV_per_atom": -2.002, "energy_above_hull_meV_per_atom": 8, "cohesive_energy_eV_per_atom": 4.53, "band_gap_eV": 1.0, "gap_is_direct": true, "least_direct_gap_eV": 1.0, "density_g_per_cm3": 5.46, "volume_Å3_per_atom": 32.67, "magnetic_order": "ferromagnetic", "kind_of_order_is_decided_in_this_method": false, "net_moment_μB_per_formula_unit": 5.0, "formation_energy_with_spin_orbit_eV_per_atom": -1.993, "band_gap_with_spin_orbit_eV": 0.88, "dimensions_of_bonding": 3, "is_polar": false, "nearest_neighbours_Å": {"Pu–Se": 2.97, "Ac–Se": 3.1, "K–Se": 3.3}, "neighbours": {"K1": "6 Se (4 at 3.30 and 2 at 3.43 Å) [KSe₆ octahedron, angles 81 to 99°]", "K2": "6 Se (2 at 3.31, 2 at 3.32 and 2 at 3.41 Å) [KSe₆ octahedron, angles 81 to 97°]", "Ac": "6 Se (2 at 3.10 and 4 at 3.11 Å) [AcSe₆ octahedron, angles 83 to 95°]", "Pu": "6 Se (4 at 2.97 and 2 at 2.98 Å) [PuSe₆ octahedron]", "Se1": "1 Pu at 2.98 Å, 2 Ac at 3.10 Å and 3 K (2 at 3.32 and 1 at 3.43 Å)", "Se2": "1 Pu at 2.97 Å, 2 Ac at 3.11 Å and 3 K (1 at 3.30, 1 at 3.31 and 1 at 3.41 Å)"}, "lowest_mixture_of_other_formulas": [{"formula": "KAcSe2", "space_group": "R-3m", "share_of_atoms": 0.667, "formation_energy_eV_per_atom": -2.096, "structure_is_by_analogy": true}, {"formula": "KPuSe2", "space_group": "R-3m", "share_of_atoms": 0.333, "formation_energy_eV_per_atom": -1.837, "structure_is_from": "Alexandria"}], "energy_above_that_mixture_meV_per_atom": 8}, "notes_on_the_results": {"notes": ["Another state ties with parallel spins, which are shown by convention.", "The lowest orders that were compared lie within 1 meV per magnetic atom of each other, so in this method the crystal would order only below about 10 K, if at all, unless other pairs of spins couple more strongly.", "Through its 6 Se, Ac shares edges with 3 Ac and 3 Pu. Through its 6 Se, Pu shares edges with 6 Ac. That count leaves out K.", "The magnetic order is undecided, since the lowest states are too close to rank with confidence.", "The band gap is direct, at a point near k = (0, 0.78, 0). Both edges of the gap belong to the majority spin. The valence bands are as high at the zone-boundary point k = (0, 1, 0), to within 0.01 eV. r²SCAN puts the filled 5f levels of plutonium too high and the empty ones too low, so the real gap may be much wider than r²SCAN's. Here k is in the reciprocal axes of the conventional cell."]}, "run_times": {"relaxation_and_ground_state": ["The learned potential PET-OMat, first guess at the structure, which DFT may not use (12 atoms): 10 s on 4 vCPUs (Intel Xeon).", "r²SCAN+rVV10 single point, 6 runs (12 atoms, spin-polarised): from 2.3 min (3×3×3 k-mesh, light settings) to 2.9 min (36 k-points, light settings) on 4 vCPUs (Intel Xeon), summing to 16 min.", "r²SCAN+rVV10 single point, 12 runs (spin-polarised): from 41 s (24 atoms, 18 k-points, light settings) to 8.9 min (24 atoms, 60 k-points) on 16 vCPUs, summing to 33 min.", "r²SCAN+rVV10 single point (48 atoms, 40 k-points, spin-polarised): 2.4 h on 32 vCPUs (Intel Xeon).", "r²SCAN+rVV10 relaxation, 3 runs (spin-polarised): from 83 s (24 atoms, 12 k-points, 2 steps) to 99 min (48 atoms, 40 k-points, 4 steps) on 16 vCPUs, summing to 1.7 h.", "r²SCAN+rVV10 relaxation (48 atoms, 8 k-points, spin-polarised, 4 steps): 1.7 h on 32 vCPUs (Intel Xeon).", "r²SCAN+rVV10 relaxation, with its SCF unconverged (48 atoms, 8 k-points, spin-polarised): 22 min on 16 vCPUs (Intel Xeon).", "r²SCAN+rVV10 single point, with its SCF unconverged (48 atoms, 40 k-points, spin-polarised): 2.5 h on 16 vCPUs (Intel Xeon).", "r²SCAN+rVV10 single point with band energies, 3 runs (12 atoms, spin-polarised): from 65 s (3×3×3 k-mesh, bands at 17 k-points) to 81 s (160 k-points, bands at 81 k-points) on 16 vCPUs, summing to 3.7 min.", "r²SCAN+rVV10+SOC single point with band energies, 2 runs (12 atoms, 3×3×3 k-mesh): 6.6 min (bands at 17 k-points) and 14 min (with a search for the band edges over many further k-points) on 16 vCPUs (Intel Xeon).", "Together these used 219 vCPU-hours."]}}